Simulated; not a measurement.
{"formula": "InSb", "space_group": "F-43m", "property": "point defect", "of": {"defect": "In on Sb's site"}, "method": {"name": "r²SCAN+rVV10 supercell at one k-point, searched from several starting structures in PBEsol, corrected for its size, and set against HSE06's band edges, with the energies of the states that are stable or nearly so from a larger supercell of 128 atoms", "program": "VASP 6.6.1, with our DFT code for the band edges and the permittivity, and pydefect 0.10.1 for the correction", "known_error": "This sort of defect wasn't checked systematically, but donors' levels deeper than 0.1 eV were 0.4 eV from measured ones on average, and anion vacancies' 0.6 eV; formation energies were 0.5 eV off for Schottky and Frenkel pairs, nearly all in halides, and a like calculation of neutral oxygen vacancies was 0.8 eV off; those tests had no larger supercell."}, "notes": ["The remaining notes are on the crystal's structure and ground state.", "With spin–orbit coupling a gap in r²SCAN+rVV10 is usually too narrow, so it needn't be nearer the real one than the gap without."], "caution": "Some of these results are doubtful; see the notes after them.", "values": {"host_band_gap_eV": 0.36, "stable_charges": [0, -1], "further_charges_may_be_stable": true, "transition_levels": [{"charges": "0/-1", "above_valence_band_eV": 0.07, "below_conduction_band_eV": 0.3, "kind": "probably a shallow acceptor"}], "formation_energy_with_fermi_level_at_valence_band_top_eV": {"0": 1.43, "-1": 1.5, "-2": 2.08}, "formation_energy_with_fermi_level_in_mid_gap_eV": 1.31, "growth_for_these_energies": {"favours_the_defect": "most", "chemical_potentials_from_elements_at_0_K_eV": {"In": 0.0, "Sb": -0.4}, "in_equilibrium_with": ["elemental In"]}, "opposite_growth": {"chemical_potentials_from_elements_at_0_K_eV": {"In": -0.4, "Sb": 0.0}, "in_equilibrium_with": ["elemental Sb"], "adds_to_formation_energy_eV": 0.8}, "unpaired_electrons": {"0": 0, "-1": 1}}, "structure": {"cell": {"a": 6.521}, "sites": [["In", "4a", 0, 0, 0], ["Sb", "4c", 0.25, 0.25, 0.25]], "relaxed_in": "r²SCAN+rVV10", "starting_structure": "a measured one from the Crystallography Open Database"}, "ground_state": {"method": "r²SCAN+rVV10", "program": "our DFT code", "energy_above_hull_meV_per_atom": 0, "magnetic_order": "none"}, "notes_on_the_results": {"notes": ["Charges from 0 to −2 were calculated, in a supercell of 54 atoms whose images lie 13.8 Å apart. There, at one mean-value k-point, away from Γ, VASP relaxed eight defect structures with PBEsol, and then, with r²SCAN+rVV10, the best at each charge that the defect held. A relaxation stops, often at its first step in the second functional, once it is predicted to gain under 4 meV more in the first or 8 meV in the second, and that gain is counted. One that runs out of steps may have up to 50 meV left. The size correction (after Kumagai and Oba) uses a static permittivity of 16.0, from our DFT code's perturbation theory with r²SCAN. That functional gives this crystal a direct gap of only 0.12 eV, so the permittivity is a rough one, from a coarse k-mesh that avoids the points of high symmetry.", "Aligned by the mean electrostatic potential, HSE06's valence-band top lies 0.13 eV below r²SCAN+rVV10's, and its conduction-band bottom 0.13 eV above r²SCAN+rVV10's, whose gap is 0.11 eV with the supercell's settings. Spin–orbit coupling is left out, and may narrow that gap by up to a few tenths of an eV. Unless it is said below, a deep level stays put while those edges move, so its depth changes by that edge's shift.", "With r²SCAN+rVV10, VASP also relaxed the states that are stable or nearly so in a larger supercell, of 128 atoms whose images lie 18.4 Å apart, and corrected them likewise. That changed their energies by +0.15 eV at 0, +0.07 eV at −1 and −0.03 eV at −2. The results include those changes, while the structures and any other state's energy are the first cell's. Counting from the valence-band top, the first cell alone gave (0/−1) at 0.15 eV.", "At a charge of 0 the hole has a wide orbital made of the band's own states, so that hole's energy is counted from the valence-band top, and moves with it from r²SCAN to HSE06.", "At a charge of −1, with one unpaired electron and 62% of the atoms' spin on three In and two Sb, it has 4 In at 2.71 to 2.77 Å, where Sb had 4 In at 2.82 Å. At a charge of 0, it has 4 In at 2.69 to 2.84 Å, where Sb had 4 In at 2.82 Å.", "No run was made at a positive charge, since the search stops where PBEsol shows no level of the defect's own for more holes, so such a state isn't ruled out.", "The level (0/−1) is probably shallow, since nearly all of its depth is the correction for the cell's size. Only the nearest neighbours are listed, so longer bonds may be left out.", "The remaining notes are on the crystal's structure and ground state.", "In r²SCAN+rVV10, a gap as narrow as this crystal's is often half the real one, or less."]}, "run_times": {"this_property": ["Our DFT code, r²SCAN single point, 2 runs (2 atoms): 3 s (8×8×8 k-mesh) and 7 s (5×5×5 k-mesh) on 4 vCPUs (Intel Xeon).", "Our DFT code, r²SCAN single point with band energies, 4 runs (2 atoms, 7×7×7 k-mesh): from 4 s (bands at 4 k-points) to 12 s (bands at 2 k-points) on 4 vCPUs (Intel Xeon), summing to 30 s.", "Our DFT code, HSE06 single point (2 atoms, 6×6×6 k-mesh): 5 s on 16 vCPUs (Intel Xeon).", "Our DFT code, HSE06 single point with band energies, 3 runs (2 atoms, 6×6×6 k-mesh, bands at 2 k-points): 9 to 46 s each on 16 vCPUs (Intel Xeon), summing to 65 s.", "Our DFT code, r²SCAN DFPT permittivity and Born charges with their ground state (2 atoms, 5×5×5 k-mesh): 37 s on 4 vCPUs (Intel Xeon).", "Our DFT code, r²SCAN DFPT Γ-point phonons with their ground state (2 atoms, 5×5×5 k-mesh): 40 s on 4 vCPUs (Intel Xeon).", "pydefect, finite-size charge corrections, 8 runs: 2 to 3 s each on 4 vCPUs (AMD EPYC), summing to 18 s.", "Its runs, timed or not, include those on the perfect crystal, and any on an element, but not those behind its hull of competing phases."]}}